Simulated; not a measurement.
{"series": "NHN* → N2* + H*, on the clean faces of conductors", "what_changes": "the face", "about": "These values are gathered from the members' own records, and the series may have further members that aren't given here. A pair of members is compared in the methods that have both. The methods disagree on it if two put it in opposite orders, each by more than any stated margin, and it's otherwise too close to tell if one is within that margin. Signs are counted likewise. A percentage is null where the mean size is within the margin. Agreement between methods doesn't show that they're right.", "quantities": [{"quantity": "the reaction's energy, in eV", "methods_and_checks": ["Plane-wave PAW DFT. rev-vdW-DF2 made the structures and vibrations, from starts that learned potentials proposed, and r²SCAN+rVV10, optB88-vdW and RPBE are single points on those structures. optB88-vdW is close kin to rev-vdW-DF2, so their agreement shows little, and RPBE has no dispersion, so it binds large fragments too weakly. A star marks what is adsorbed. Each fragment is alone in its cell on a clean face, where a film that grows is crowded and rough. Energies are electronic, with no zero-point energy unless they say so. Against 9 binding energies of H, O and small molecules on Ru, Rh and Ir, derived from measurements, the mean absolute error was 0.33 eV (29% of the mean size) in rev-vdW-DF2, 0.49 (43%) in r²SCAN+rVV10, 0.33 (29%) in optB88-vdW and 0.29 (25%) in RPBE. In rev-vdW-DF2, all of them were too strong. RPBE's error is mostly that of NH₃ and two alkanes, which it binds too weakly or not at all. In rev-vdW-DF2, 7 differences between them of over 0.2 eV (0.61 on average) were 25% off, and 100% had the right sign. So rev-vdW-DF2 missed our pass mark (0.2 eV and 25%, with differences under 50% off and 85% right in sign). Trends between faces are barely tested. No measured case had a halogen, a precursor or a large ligand, or was on Mo or a compound."], "members": [{"member": "Cu(111)", "rev-vdW-DF2": -1.45, "r²SCAN+rVV10": -1.49, "optB88-vdW": -1.5, "RPBE": -1.84}, {"member": "HfN(100)", "rev-vdW-DF2": -0.25, "r²SCAN+rVV10": -0.19, "optB88-vdW": -0.29, "RPBE": -0.56}, {"member": "Ir(100)", "rev-vdW-DF2": -0.4, "r²SCAN+rVV10": -0.46, "optB88-vdW": -0.48, "RPBE": -0.79}, {"member": "Ir(111)", "rev-vdW-DF2": -0.97, "r²SCAN+rVV10": -1.08, "optB88-vdW": -1.01, "RPBE": -1.17}, {"member": "Ir(211)", "rev-vdW-DF2": -0.95, "r²SCAN+rVV10": -1.09, "optB88-vdW": -0.96, "RPBE": -1.11}, {"member": "Mo(110)", "rev-vdW-DF2": -0.38, "r²SCAN+rVV10": -0.46, "optB88-vdW": -0.33, "RPBE": -0.35}, {"member": "Mo(111)", "rev-vdW-DF2": -0.58, "r²SCAN+rVV10": -0.68, "optB88-vdW": -0.55, "RPBE": -0.56}, {"member": "Mo(321)", "rev-vdW-DF2": -0.95, "r²SCAN+rVV10": -1.06, "optB88-vdW": -0.93, "RPBE": -0.96}, {"member": "Ni(111)", "rev-vdW-DF2": -1.1, "r²SCAN+rVV10": -1.26, "optB88-vdW": -1.14, "RPBE": -1.27}, {"member": "Pt(111)", "rev-vdW-DF2": -0.96, "r²SCAN+rVV10": -1.05, "optB88-vdW": -0.96, "RPBE": -1.13}, {"member": "Rh(100)", "rev-vdW-DF2": -0.32, "r²SCAN+rVV10": -0.41, "optB88-vdW": -0.32, "RPBE": -0.29}, {"member": "Rh(111)", "rev-vdW-DF2": -1.06, "r²SCAN+rVV10": -1.15, "optB88-vdW": -1.07, "RPBE": -1.24}, {"member": "Rh(211)", "rev-vdW-DF2": -0.58, "r²SCAN+rVV10": -0.55, "optB88-vdW": -0.7, "RPBE": -1.15}, {"member": "Ru(0001)", "rev-vdW-DF2": -0.78, "r²SCAN+rVV10": -0.8, "optB88-vdW": -0.84, "RPBE": -1.08}, {"member": "Ru(10-11)", "rev-vdW-DF2": -0.3, "r²SCAN+rVV10": -0.37, "optB88-vdW": -0.27, "RPBE": -0.3}, {"member": "Ru(10-15)", "rev-vdW-DF2": -0.23, "r²SCAN+rVV10": -0.28, "optB88-vdW": -0.22, "RPBE": -0.26}, {"member": "TiN(100)", "rev-vdW-DF2": -0.43, "r²SCAN+rVV10": -0.47, "optB88-vdW": -0.49, "RPBE": -0.68}, {"member": "W(110)", "rev-vdW-DF2": -0.36, "r²SCAN+rVV10": -0.54, "optB88-vdW": -0.29, "RPBE": -0.37}, {"member": "β-Mo₂N(001)", "rev-vdW-DF2": -0.25, "r²SCAN+rVV10": -0.23, "optB88-vdW": -0.2, "RPBE": -0.2}, {"member": "ε-TaN(10-11)", "rev-vdW-DF2": -0.34, "r²SCAN+rVV10": -0.34, "optB88-vdW": -0.36, "RPBE": -0.32}], "agreement": {"margin": 0.05, "all methods but RPBE": {"on_each_member's_sign": {"agree": 20, "disagree": 0}, "on_each_pair's_order": {"agree": 157, "disagree": 5, "too_close_to_tell": 28}}, "all methods": {"on_each_member's_sign": {"agree": 20, "disagree": 0}, "on_each_pair's_order": {"agree": 143, "disagree": 15, "too_close_to_tell": 32}}, "r²SCAN+rVV10 against rev-vdW-DF2": {"on_each_member's_sign": {"agree": 20, "disagree": 0}, "on_each_pair's_order": {"agree": 162, "disagree": 1, "too_close_to_tell": 27}, "mean_difference": -0.066, "mean_absolute_difference_as_percent_of_the_mean_size": 12.2, "mean_absolute_difference_in_changes_between_members_as_percent_of_their_mean_size": 17.7}, "optB88-vdW against rev-vdW-DF2": {"on_each_member's_sign": {"agree": 20, "disagree": 0}, "on_each_pair's_order": {"agree": 160, "disagree": 0, "too_close_to_tell": 30}, "mean_difference": -0.0135, "mean_absolute_difference_as_percent_of_the_mean_size": 6.2, "mean_absolute_difference_in_changes_between_members_as_percent_of_their_mean_size": 13.7}, "RPBE against rev-vdW-DF2": {"on_each_member's_sign": {"agree": 20, "disagree": 0}, "on_each_pair's_order": {"agree": 148, "disagree": 9, "too_close_to_tell": 33}, "mean_difference": -0.15, "mean_absolute_difference_as_percent_of_the_mean_size": 26.0, "mean_absolute_difference_in_changes_between_members_as_percent_of_their_mean_size": 48.7}}}, {"quantity": "the barrier, as the rise from the reactants to the highest of them, the top and the products, in eV", "methods_and_checks": ["Plane-wave PAW DFT. rev-vdW-DF2 made the structures and vibrations, from starts that learned potentials proposed, and r²SCAN+rVV10, optB88-vdW and RPBE are single points on those structures. optB88-vdW is close kin to rev-vdW-DF2, so their agreement shows little, and RPBE has no dispersion, so it binds large fragments too weakly. A star marks what is adsorbed. Each fragment is alone in its cell on a clean face, where a film that grows is crowded and rough. Energies are electronic, with no zero-point energy unless they say so. Against 15 barriers of small molecules on Ru, Rh, Ir and NiAl, derived from measurements (three are those of functionals that match molecular beams, one of them RPBE), the mean absolute error was 0.41 eV (46% of the mean size) in rev-vdW-DF2, 0.50 (55%) in r²SCAN+rVV10, 0.35 (39%) in optB88-vdW and 0.16 (18%) in RPBE. On average rev-vdW-DF2 put the 7 from the gas 0.56 eV (77%) too low, the 5 splittings on the surface 0.29 eV (31%) too low and the 3 recombinations 0.28 eV (22%) too high. In rev-vdW-DF2, 29 differences between them of over 0.2 eV (0.87 on average) were 58% off, and 86% had the right sign. So rev-vdW-DF2 missed our pass mark (0.2 eV and 25%, with differences under 50% off and 85% right in sign). RPBE met it. Trends between faces are barely tested. No measured case had a halogen, a precursor or a large ligand, or was on Mo or a silicide."], "members": [{"member": "Cu(111)", "note": "The saddle's mode hardly changes the reacting N–H distance, so it's mainly another motion, such as a turn, a slide or an approach to the slab.", "rev-vdW-DF2": 0.45, "r²SCAN+rVV10": 0.45, "optB88-vdW": 0.43, "RPBE": 0.35}, {"member": "HfN(100)", "rev-vdW-DF2": 0.89, "r²SCAN+rVV10": 0.91, "optB88-vdW": 0.9, "RPBE": 0.93}, {"member": "Ir(100)", "rev-vdW-DF2": 0.96, "r²SCAN+rVV10": 0.98, "optB88-vdW": 0.99, "RPBE": 0.98}, {"member": "Ir(111)", "note": "The saddle's mode hardly changes the reacting N–H distance, so it's mainly another motion, such as a turn, a slide or an approach to the slab.", "rev-vdW-DF2": 0.66, "r²SCAN+rVV10": 0.76, "optB88-vdW": 0.64, "RPBE": 0.51}, {"member": "Ir(211)", "rev-vdW-DF2": 0.82, "r²SCAN+rVV10": 0.76, "optB88-vdW": 0.89, "RPBE": 0.96}, {"member": "Mo(110)", "rev-vdW-DF2": 1.16, "r²SCAN+rVV10": 1.22, "optB88-vdW": 1.22, "RPBE": 1.18}, {"member": "Mo(111)", "rev-vdW-DF2": 0.81, "r²SCAN+rVV10": 0.83, "optB88-vdW": 0.82, "RPBE": 0.59}, {"member": "Mo(321)", "rev-vdW-DF2": 0.62, "r²SCAN+rVV10": 0.62, "optB88-vdW": 0.72, "RPBE": 0.68}, {"member": "Ni(111)", "rev-vdW-DF2": 0.7, "r²SCAN+rVV10": 0.62, "optB88-vdW": 0.74, "RPBE": 0.84}, {"member": "Pt(111)", "note": "The saddle's mode hardly changes the reacting N–H distance, so it's mainly another motion, such as a turn, a slide or an approach to the slab.", "rev-vdW-DF2": 0.76, "r²SCAN+rVV10": 0.88, "optB88-vdW": 0.72, "RPBE": 0.59}, {"member": "Rh(100)", "rev-vdW-DF2": 0.83, "r²SCAN+rVV10": 0.84, "optB88-vdW": 0.85, "RPBE": 0.86}, {"member": "Rh(111)", "note": "The saddle's mode hardly changes the reacting N–H distance, so it's mainly another motion, such as a turn, a slide or an approach to the slab.", "rev-vdW-DF2": 0.67, "r²SCAN+rVV10": 0.78, "optB88-vdW": 0.66, "RPBE": 0.5}, {"member": "Rh(211)", "rev-vdW-DF2": 0.88, "r²SCAN+rVV10": 0.97, "optB88-vdW": 0.84, "RPBE": 0.63}, {"member": "Ru(0001)", "rev-vdW-DF2": 0.92, "r²SCAN+rVV10": 0.98, "optB88-vdW": 0.93, "RPBE": 0.95}, {"member": "Ru(10-11)", "rev-vdW-DF2": 0.85, "r²SCAN+rVV10": 0.87, "optB88-vdW": 0.88, "RPBE": 0.84}, {"member": "Ru(10-15)", "rev-vdW-DF2": 1.07, "r²SCAN+rVV10": 1.1, "optB88-vdW": 1.09, "RPBE": 1.07}, {"member": "TiN(100)", "note": "The saddle's mode hardly changes the reacting N–H distance, so it's mainly another motion, such as a turn, a slide or an approach to the slab.", "rev-vdW-DF2": 0.59, "r²SCAN+rVV10": 0.68, "optB88-vdW": 0.61, "RPBE": 0.45}, {"member": "W(110)", "rev-vdW-DF2": 1.19, "r²SCAN+rVV10": 1.24, "optB88-vdW": 1.25, "RPBE": 1.2}, {"member": "β-Mo₂N(001)", "rev-vdW-DF2": 0.92, "r²SCAN+rVV10": 0.96, "optB88-vdW": 0.93, "RPBE": 0.94}, {"member": "ε-TaN(10-11)", "rev-vdW-DF2": 1.31, "r²SCAN+rVV10": 1.42, "optB88-vdW": 1.37, "RPBE": 1.31}], "agreement": {"margin": 0.05, "all methods but RPBE": {"on_each_member's_sign": {"agree": 20, "disagree": 0}, "on_each_pair's_order": {"agree": 143, "disagree": 9, "too_close_to_tell": 38}}, "all methods": {"on_each_member's_sign": {"agree": 20, "disagree": 0}, "on_each_pair's_order": {"agree": 134, "disagree": 19, "too_close_to_tell": 37}}, "r²SCAN+rVV10 against rev-vdW-DF2": {"on_each_member's_sign": {"agree": 20, "disagree": 0}, "on_each_pair's_order": {"agree": 155, "disagree": 2, "too_close_to_tell": 33}, "mean_difference": 0.0405, "mean_absolute_difference_as_percent_of_the_mean_size": 6.4, "mean_absolute_difference_in_changes_between_members_as_percent_of_their_mean_size": 25.0}, "optB88-vdW against rev-vdW-DF2": {"on_each_member's_sign": {"agree": 20, "disagree": 0}, "on_each_pair's_order": {"agree": 152, "disagree": 0, "too_close_to_tell": 38}, "mean_difference": 0.021, "mean_absolute_difference_as_percent_of_the_mean_size": 4.0, "mean_absolute_difference_in_changes_between_members_as_percent_of_their_mean_size": 17.2}, "RPBE against rev-vdW-DF2": {"on_each_member's_sign": {"agree": 20, "disagree": 0}, "on_each_pair's_order": {"agree": 148, "disagree": 6, "too_close_to_tell": 36}, "mean_difference": -0.035, "mean_absolute_difference_as_percent_of_the_mean_size": 10.1, "mean_absolute_difference_in_changes_between_members_as_percent_of_their_mean_size": 51.8}}}]}